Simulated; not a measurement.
{"property": "binding energies and charge levels of a defect pair", "host": "silicon", "formula": "Si", "space_group": "Fd-3m", "defect": "C on a site of Si next to an interstitial Cl", "symbol": "C_Si–Cl_i", "method": "The defects' values and the gaps are calculated by DFT, and not measured. The main ones are the hybrid HSE06's, with r²SCAN's beside them where those were obtained. The program is the DFT code, a plane-wave PAW code, at 420 eV, with one mean-value k-point in each supercell. In every functional the cell is held at r²SCAN's lattice, and the host's sites and the distances between them are r²SCAN's. At each charge r²SCAN relaxed many starts in the small cell (sites, bonds made or broken, spins and random moves), and the best of those in the main cell. HSE06 then relaxed the best few at the charges that might be stable, with further starts where a carrier might settle on one atom. In the main cell the lowest states' energies add r²SCAN's change from that k-point to a 2×2×2 mesh. Charged cells have Kumagai and Oba's correction (Phys. Rev. B 89, 195205), by our own code, with the static permittivity. Band edges are the perfect crystal's in the same functional, a hybrid's from a coarse mesh plus r²SCAN's change to a fine one, and they aren't shifted to the measured gap. As a check of the size, r²SCAN's lowest structures were relaxed again in the large cell. There is no spin–orbit coupling, dispersion term or vibrational energy. Each run's spin is collinear and fixed. Open shells with no net spin were tried only on dangling bonds in a covalent crystal, or where some moments had turned over by themselves. Holes on separate anions were mostly tried only with parallel spins, so their net spin is undecided.", "known_error": "Against 60 measured levels of pairs, most of them in Si and none a deep one in an oxide, this method's HSE06 missed by 0.09 eV on average and by at most 0.42, so close levels or spins may be in the wrong order, and 14 of the 60 came out metastable or at or beyond a band's edge. Against 18 measured binding energies HSE06 missed by 0.21 eV on average and by at most 0.74, nearly always binding too strongly. Other functionals' values weren't checked against measurements. Levels in wide-gap oxides and nitrides are probably less sure, since they move with the share of exact exchange. The large cell moved about 95% of r²SCAN's levels and bindings by 0.09 eV or less, though it tends to move a layered host's further. Searching 61 defects again, with three times the random moves, found a lower state in HSE06 for 5 of them, by 0.2 to 0.5 eV, and at 7 of 183 stable charges.", "definitions": "The two parts are nearest neighbours of their kinds of site, and an interstitial lies beside its partner or on an atom beside it. A binding energy is the separate parts' energy less the pair's, so it's positive where they attract. At a fixed charge the parts share it in the cheapest way that their counted states allow, which may leave a hole (h⁺) or an electron (e⁻) to the crystal. At a given Fermi level each has its own stable charge, and electrons come and go at that level. A neutral defect is the lowest of its neutral state and its charged ones with their carriers given to the crystal, at the band's edge or self-trapped. Each charge has the lowest sites, shape and spin that were found for it, so a level may join states on unlike sites. Levels are thermodynamic. Stable charges, structures and unlabelled values are HSE06's. A level at or just beyond an edge is of a localised state, and may lie inside the real gap, above all where HSE06's is too narrow. Another functional's values are for the same charges, from its own valence band, and may lie outside its own gap. They're left out where no such state was obtained in it, or its lowest isn't counted. A state isn't counted if a carrier has over 30% of its weight spread on the far half of the atoms, so shallow, hydrogen-like levels are missing, and such a donor or acceptor shows as charged across the gap. Nor is one in which the host breaks down at an extreme charge, by joining its anions with more holes than the parts bring or by further atoms leaving their sites, though most that have a milder charge's shape do count, as do most pairs with v_O at +2. Such states weren't searched in full. A state's energy is its cell's less the perfect cell's, with its electrons exchanged at the valence band's top and no reservoir for its atoms. Its nearest atoms are in Å from its middle. An atom's moment is the spin in its share of the cell, which can be a neighbour's dangling bond's. A small v is a vacancy.", "notes_with_values_in_HSE06_unless_they_name_another_method": ["Some of these results are doubtful; see the notes after them."], "band_gap_eV": {"HSE06": 1.14, "r2SCAN": 0.77}, "binding_energies": {"at_fixed_charge": [{"reaction": "C_Si(0) + Cl_i(+1) → C_Si–Cl_i(+1)", "binding_eV": {"HSE06": 0.4, "r2SCAN": 0.4, "r2SCAN_in_the_large_cell": 0.37}}, {"reaction": "C_Si(0) + Cl_i(0) → C_Si–Cl_i(0)", "binding_eV": {"HSE06": 0.53}}, {"reaction": "C_Si(0) + Cl_i(0) + e⁻ → C_Si–Cl_i(-1)", "binding_eV": {"HSE06": 0.56}}], "by_fermi_level_in_HSE06": [{"fermi_level": "the valence band's top", "reaction": "C_Si(0) + Cl_i(+1) → C_Si–Cl_i(+1)", "binding_eV": {"HSE06": 0.4}}, {"fermi_level": "mid-gap", "reaction": "C_Si(0) + Cl_i(+1) → C_Si–Cl_i(+1)", "binding_eV": {"HSE06": 0.4}}, {"fermi_level": "the conduction band's bottom", "reaction": "C_Si(0) + Cl_i(0) + e⁻ → C_Si–Cl_i(-1)", "binding_eV": {"HSE06": 0.56}}], "between_neutral_defects_in_HSE06": {"binding_eV": {"HSE06": 0.53}, "with_their_carriers_in_the_crystal": []}}, "stable_charges_in_HSE06": [1, 0, -1], "charge_transition_levels": [{"transition": "(+1/0)", "above_valence_band_eV": {"HSE06": 0.94, "r2SCAN": 0.61, "r2SCAN_in_the_large_cell": 0.62}, "below_conduction_band_in_HSE06_eV": 0.2}, {"transition": "(0/-1)", "above_valence_band_eV": {"HSE06": 1.11, "r2SCAN": 0.83, "r2SCAN_in_the_large_cell": 0.8}, "below_conduction_band_in_HSE06_eV": 0.03}], "parts_alone": {"C_Si": {"stable_charges_in_HSE06": [0], "charge_transition_levels": []}, "Cl_i": {"stable_charges_in_HSE06": [1, 0], "charge_transition_levels": [{"transition": "(+1/0)", "above_valence_band_eV": {"HSE06": 1.07}, "below_conduction_band_in_HSE06_eV": 0.07}]}}, "states": [{"method": "HSE06, with r²SCAN's change to the finer mesh in its energy", "charge": 1, "stable_for_fermi_levels_eV": [0.0, 0.94], "net_spin_μB": 0, "structure": "One C lies on a 4-fold site of Si, with 4 Si at 1.92 to 2.03 Å. One Cl lies between the sites, with 3 Si at 2.13 to 2.76 Å. Those two atoms are 3.21 Å apart. Of the host's other atoms, these have drawn apart: Si–Si from 2.36 to 4.01 Å.", "energy_eV": {"HSE06": -692.054}, "of_which_Kumagai_Oba_correction_eV": 0.129, "nearest_atoms": ["C 1.34 0.34 -0.82", "Cl -1.34 -0.34 0.82", "Si 0.48 -1.15 0.04", "Si 2.48 -0.81 -1.99", "Si 2.40 1.52 0.42", "Si 0.07 1.51 -1.88", "Si -1.96 0.87 2.50", "Si -1.35 -2.46 -0.94", "Si -3.06 1.96 0.72", "Si -3.02 -0.94 3.53"], "next_state_found": {"method": "HSE06", "higher_by_eV": {"HSE06": 0.41}, "net_spin_μB": 0, "structure": "One C lies 0.65 Å from a 4-fold site of Si, with 1 Cl at 1.86 Å and 3 Si at 1.98 to 2.01 Å. One Cl lies between the sites, with 1 C at 1.86 Å and 4 Si at 2.16 to 2.80 Å. Those two atoms are 1.86 Å apart."}}, {"method": "HSE06, with r²SCAN's change to the finer mesh in its energy", "charge": 0, "stable_for_fermi_levels_eV": [0.94, 1.11], "net_spin_μB": 1, "structure": "One C lies on a 4-fold site of Si, with 4 Si at 1.96 to 2.00 Å. One Si lies between the sites, with 1 C at 1.96 Å, 1 Cl at 2.27 Å and 3 Si at 2.39 to 2.67 Å. One Cl lies between the sites, with 3 Si at 2.13 to 2.75 Å. A 4-fold site of Si is empty, 2.51 Å from the C, 1.11 Å from the Si and 1.28 Å from the Cl. Its largest moments, in μB, are 0.24 on Si.", "energy_eV": {"HSE06": -691.115}, "of_which_Kumagai_Oba_correction_eV": 0, "nearest_atoms": ["C 1.21 0.93 -0.97", "Si 0.47 -0.72 -0.23", "Cl -1.39 0.22 0.68", "Si 2.25 2.07 0.27", "Si -0.06 2.07 -2.00", "Si 2.32 -0.28 -2.09", "Si -2.08 1.37 2.33", "Si 1.16 -1.78 1.80", "Si -1.51 -1.91 -1.05", "Si -3.19 2.49 0.59", "Si 2.49 -3.20 0.50", "Si -3.15 -0.40 3.39"], "next_state_found": {"method": "HSE06, with r²SCAN's change to the finer mesh in its energy", "higher_by_eV": {"HSE06": 0.12}, "net_spin_μB": 1, "structure": "One Cl lies between the sites, with 1 Si at 2.07 Å and 1 C at 2.34 Å. One C lies between the sites, with 3 Si at 1.91 to 1.93 Å and 1 Cl at 2.34 Å. A 4-fold site of Si is empty, 1.28 Å from the Cl and 1.09 Å from the C. Those two atoms are 2.34 Å apart. Its largest moments, in μB, are 0.60 on C."}}, {"method": "HSE06, with r²SCAN's change to the finer mesh in its energy", "charge": -1, "stable_for_fermi_levels_eV": [1.11, 1.14], "net_spin_μB": 0, "structure": "One Cl lies between the sites, with 1 Si at 2.04 Å and 1 C at 2.50 Å. One C lies between the sites, with 3 Si at 1.89 Å. A 4-fold site of Si is empty, 1.19 Å from the Cl and 1.31 Å from the C. Those two atoms are 2.50 Å apart.", "energy_eV": {"HSE06": -690.002}, "of_which_Kumagai_Oba_correction_eV": 0.079, "nearest_atoms": ["Cl -0.72 0.68 0.72", "C 0.74 -0.72 -0.74", "Si 1.34 0.97 -1.34", "Si 1.34 -1.31 0.95", "Si -0.95 -1.31 -1.34", "Si -1.88 1.89 1.88", "Si 2.80 -0.04 -2.80", "Si 2.80 -2.77 -0.06", "Si 0.06 -2.77 -2.80", "Si -2.93 0.11 2.93", "Si -0.09 2.94 2.92", "Si -2.92 2.94 0.09"], "next_state_found": {"method": "HSE06, with r²SCAN's change to the finer mesh in its energy", "higher_by_eV": {"HSE06": 0.1}, "net_spin_μB": 0, "structure": "One Si lies between the sites, with 1 C at 2.00 Å, 1 Cl at 2.38 Å and 3 Si at 2.38 to 2.55 Å. One Cl lies between the sites, with 2 Si at 2.10 to 2.38 Å. One C lies on a 4-fold site of Si, with 4 Si at 1.97 to 2.00 Å. A 4-fold site of Si is empty, 1.25 Å from the Si, 1.29 Å from the Cl and 2.57 Å from the C."}}], "search": {"charges_tried": [-3, -2, -1, 0, 1, 2, 3], "r2SCAN_relaxations_in_the_small_cell": 501, "r2SCAN_relaxations_in_the_main_cell": 54, "HSE06_relaxations": 12}, "host_crystal": {"lattice": "relaxed in r²SCAN", "primitive_cell_Å": ["0.0000 2.7221 -2.7221", "-2.7221 -2.7221 0.0000", "0.0000 2.7221 2.7221"], "atoms_Å": ["Si -2.0415 0.6805 -2.0416", "Si -0.6805 2.0416 2.0416"], "static_permittivity_in_r2SCAN_xx_yy_zz": [11.7, 11.7, 11.7], "supercells": {"small": {"atoms": 64, "nearest_image_Å": 10.9}, "main": {"atoms": 216, "nearest_image_Å": 16.3, "matrix": [[-3, -6, -3], [-3, 0, 3], [-3, 0, -3]], "k_point": [0.23, -0.23, -0.25]}, "large": {"atoms": 512, "nearest_image_Å": 21.8}}}, "notes_on_the_results": {"notes_with_values_in_HSE06_unless_they_name_another_method": ["C_Si–Cl_i(0) has more of the host's atoms off their sites than at -1, so its further carriers may be held by the rearranged host as much as by the defect."]}, "run_times": ["search of many r²SCAN relaxations, four at a time, in the small cell, 10 runs (64 to 65 atoms): 559 to 1,456 s each on 16 vCPUs (AMD EPYC).", "r²SCAN relaxation, in the main cell, 55 runs: 70 to 520 s each on 8 vCPUs (AMD EPYC, Intel Xeon).", "HSE06 band edges, in the primitive cell (2 atoms): 7 s on 32 vCPUs (AMD EPYC).", "r²SCAN band edges, in the primitive cell, 2 runs (2 atoms): 6 to 14 s each on 32 vCPUs (AMD EPYC).", "HSE06 relaxation, in the main cell, 13 runs: 7 to 23 s each on one H100.", "r²SCAN single point, in the main cell on 2×2×2 k-points, 23 runs: 87 to 335 s each on 16 vCPUs (AMD EPYC, Intel Xeon).", "r²SCAN single point, in the main cell, 7 runs: 65 to 127 s each on 8 vCPUs (AMD EPYC).", "r²SCAN relaxation, in the large cell: 113 s on 32 vCPUs (AMD EPYC).", "r²SCAN relaxation, in the large cell, 3 runs: 9 to 20 s each on one H100."]}